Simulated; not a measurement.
{"material": "amorphous Sr₀.₈Al₀.₂O₀.₆₇N₀.₂₉ on GaAs", "family": "amorphous insulators on silicon, germanium and other cubic channels", "design": {"channel": "GaAs", "host": "Sr", "guest": "Al", "share": 0.2, "nitrogen": 0.3}, "what": "one periodic stack of amorphous Sr₀.₈Al₀.₂O₀.₆₇N₀.₂₉ and GaAs(001), with two interfaces", "formula": "Al14Ga48Sr56As40N24O53", "method": "A stack is periodic, with two abrupt interfaces on GaAs(001), and has no native oxide, interlayer, hydrogen or fixed charge. Both of the channel's faces end in Ga. The insulator has just enough extra anions to take the electrons of the faces' cut bonds. The insulator was melted and quenched between the faces by the learned potential PET-MAD, with every mass set to 25 u, under restraints that keep the channel whole, its back bonds free of anions, the anions apart and the film unpolarised. Then r²SCAN relaxed it for up to about eight steps at one k-point, with the channel's inner planes held, and lined up the two sides by the potentials at their atoms. The insulator's edges are medians over 5 cells of the glass alone, which PET-MAD quenched and r²SCAN relaxed. They are from PBE0 with 1/ε∞ of exact exchange, in one snapshot of PET-MAD's zero-point and 300 K vibrations. The channel's edges are HSE06's at r²SCAN's lattice, with the valence edge raised as spin–orbit coupling raises r²SCAN's. The code is our DFT code, but for the channel's lattice and spin–orbit shift and the glass's ε∞, which are VASP's.", "check_against_measurements": {"summary": "This method failed its check, against internal photoemission from one group on 12 channels and photoemission from seven groups on silicon. Between channels, a change in the insulator's conduction edge over the channel's valence edge was 0.68 eV off (root mean square), where 0.5 was allowed and predicting no change gives 0.70. A change of insulator was 0.69 eV off for electrons, against 0.64, and 0.87 for holes, against 0.92. Without silica, both were about twice as far off as predicting no change. Against internal photoemission, the conduction edges of insulators other than silica lay 0.5 eV too low on silicon, on average, and 0.5 eV too high on germanium. Barriers for holes were 0.7 eV too high on average, and Al₂O₃'s and HfO₂'s on silicon 0.9 to 2.3 eV too high. Nine of the alloy channels weren't compared, SiGe among them. The channel's gap, which the barrier for electrons subtracts, is unchecked, as are the density, the permittivity and the bonds.", "properties": {}}, "caveats": ["The potential feels no long-range field, and it sets where the ions near the interface end up, and so the interface's dipole. Melting eight pairs again in r²SCAN moved their mean barriers by up to 0.7 eV, and the standard errors leave that out.", "A stack has a gap if r²SCAN gives it over 0.3 eV at its one k-point. The others are averaged in, and the mean is unsound if they are the majority.", "By our own rule, a cell is partly crystallised if its cations' strongest Bragg peak is over half a perfect crystal's. Glassy ones have 0.15 to 0.4 of it, and some lie between.", "The hybrid's gaps of these glasses can miss those of real films by about 2 eV either way. Silica's is 9.9 eV against a measured 8.9 (Afanas'ev and Stesmans, 2000)."], "this_stack": {"electron_barrier_ev": null, "hole_barrier_ev": null, "r2scan_gap_at_one_k_point_ev": 0.052}, "mean_of_all_stacks": {"electron_barrier_ev": null, "hole_barrier_ev": null, "percent_with_a_gap": 10.0}, "partly_crystallised": false, "strongest_bragg_peak_of_the_cations": 0.21, "mean_atom_of_the_channel_faces": {"bonds_to_insulator_anions": 1.562, "bonds_to_insulator_cations": 0.062, "bonds_along_the_face": 0.125, "share_with_under_four_bonds": 0.438}, "largest_force_left_ev_angstrom": 0.253, "quench_ps": 13.8, "structure_from_learned_potential": {"lattice_angstrom": [[11.336, 0.0, 0.0], [0.0, 11.336, 0.0], [0.0, 0.0, 37.809]], "sites_fractional": [["Ga", 0.044, 0.0559, 0.3577], ["Ga", 0.17, 0.2064, 0.3822], ["Ga", 0.982, 0.5034, 0.3688], ["Ga", 0.308, 0.7773, 0.3774], ["Ga", 0.4977, 0.9999, 0.366], ["Ga", 0.7542, 0.3166, 0.3803], ["Ga", 0.5427, 0.5621, 0.3853], ["Ga", 0.7265, 0.7255, 0.368], ["As", 0.1297, 0.3798, 0.34], ["As", 0.3631, 0.1394, 0.3388], ["As", 0.1313, 0.8704, 0.3401], ["As", 0.3922, 0.6299, 0.3393], ["As", 0.6141, 0.3959, 0.3393], ["As", 0.8587, 0.1375, 0.341], ["As", 0.6319, 0.8779, 0.3337], ["As", 0.8741, 0.6341, 0.3318], ["Ga", 0.9998, 0.2556, 0.3016], ["Ga", 0.2544, 0.0037, 0.3004], ["Ga", 0.0068, 0.7573, 0.2984], ["Ga", 0.2552, 0.5019, 0.3016], ["Ga", 0.4979, 0.2523, 0.3008], ["Ga", 0.757, 0.0066, 0.2993], ["Ga", 0.5031, 0.7519, 0.2985], ["Ga", 0.7475, 0.5003, 0.2984], ["As", 0.125, 0.125, 0.2624], ["As", 0.375, 0.375, 0.2624], ["As", 0.125, 0.625, 0.2624], ["As", 0.375, 0.875, 0.2624], ["As", 0.625, 0.125, 0.2624], ["As", 0.875, 0.375, 0.2624], ["As", 0.625, 0.625, 0.2624], ["As", 0.875, 0.875, 0.2624], ["Ga", 0.0, 0.0, 0.2249], ["Ga", 0.25, 0.25, 0.2249], ["Ga", 0.0, 0.5, 0.2249], ["Ga", 0.25, 0.75, 0.2249], ["Ga", 0.5, 0.0, 0.2249], ["Ga", 0.75, 0.25, 0.2249], ["Ga", 0.5, 0.5, 0.2249], ["Ga", 0.75, 0.75, 0.2249], ["As", 0.125, 0.375, 0.1874], ["As", 0.375, 0.125, 0.1874], ["As", 0.125, 0.875, 0.1874], ["As", 0.375, 0.625, 0.1874], ["As", 0.625, 0.375, 0.1874], ["As", 0.875, 0.125, 0.1874], ["As", 0.625, 0.875, 0.1874], ["As", 0.875, 0.625, 0.1874], ["Ga", 0.0, 0.25, 0.1499], ["Ga", 0.25, 0.0, 0.1499], ["Ga", 0.0, 0.75, 0.1499], ["Ga", 0.25, 0.5, 0.1499], ["Ga", 0.5, 0.25, 0.1499], ["Ga", 0.75, 0.0, 0.1499], ["Ga", 0.5, 0.75, 0.1499], ["Ga", 0.75, 0.5, 0.1499], ["As", 0.125, 0.125, 0.1124], ["As", 0.375, 0.375, 0.1124], ["As", 0.125, 0.625, 0.1124], ["As", 0.375, 0.875, 0.1124], ["As", 0.625, 0.125, 0.1124], ["As", 0.875, 0.375, 0.1124], ["As", 0.625, 0.625, 0.1124], ["As", 0.875, 0.875, 0.1124], ["Ga", 0.9999, 0.0002, 0.0737], ["Ga", 0.2525, 0.2534, 0.0759], ["Ga", 0.0016, 0.5025, 0.073], ["Ga", 0.2501, 0.7483, 0.075], ["Ga", 0.5019, 0.9965, 0.0771], ["Ga", 0.7506, 0.2523, 0.0731], ["Ga", 0.5112, 0.4862, 0.0727], ["Ga", 0.7518, 0.7488, 0.0751], ["As", 0.1411, 0.3834, 0.0339], ["As", 0.3828, 0.1257, 0.0416], ["As", 0.1271, 0.8687, 0.0338], ["As", 0.3862, 0.6272, 0.0367], ["As", 0.6414, 0.3715, 0.0294], ["As", 0.8785, 0.1297, 0.0343], ["As", 0.6314, 0.8829, 0.0381], ["As", 0.8765, 0.6323, 0.0328], ["Ga", 0.0459, 0.2227, 0.0017], ["Ga", 0.2554, 0.0122, 0.0056], ["Ga", 0.9393, 0.8162, 0.0034], ["Ga", 0.2741, 0.5088, 0.9952], ["Ga", 0.5292, 0.206, 0.0015], ["Ga", 0.7434, 0.0059, 0.9948], ["Ga", 0.5598, 0.7129, 0.0077], ["Ga", 0.7772, 0.5674, 0.9773], ["Sr", 0.0663, 0.4576, 0.9413], ["N", 0.3353, 0.5794, 0.4869], ["Al", 0.5493, 0.3666, 0.5695], ["Sr", 0.2752, 0.8038, 0.5059], ["Sr", 0.6114, 0.7755, 0.5747], ["N", 0.5418, 0.2018, 0.5696], ["N", 0.0223, 0.2183, 0.6725], ["Al", 0.7301, 0.5541, 0.539], ["O", 0.6488, 0.9975, 0.4766], ["Al", 0.1259, 0.7365, 0.6625], ["O", 0.264, 0.771, 0.8873], ["Sr", 0.9402, 0.4315, 0.6785], ["O", 0.8932, 0.3865, 0.3896], ["Sr", 0.9085, 0.7666, 0.5178], ["N", 0.7123, 0.2451, 0.8138], ["Sr", 0.7735, 0.0467, 0.8618], ["N", 0.3044, 0.9625, 0.815], ["O", 0.5768, 0.9848, 0.8199], ["Sr", 0.4351, 0.8987, 0.87], ["N", 0.0544, 0.8537, 0.6354], ["Al", 0.2784, 0.1086, 0.7942], ["O", 0.8629, 0.1651, 0.7539], ["Sr", 0.0074, 0.9843, 0.7696], ["O", 0.7561, 0.9973, 0.6379], ["Al", 0.4935, 0.9909, 0.9453], ["Sr", 0.512, 0.2002, 0.8481], ["N", 0.0908, 0.8486, 0.5413], ["N", 0.8557, 0.9034, 0.9707], ["N", 0.1932, 0.7711, 0.7069], ["O", 0.9971, 0.486, 0.7411], ["O", 0.2651, 0.7047, 0.4202], ["N", 0.6283, 0.6374, 0.9708], ["Sr", 0.9177, 0.349, 0.5336], ["O", 0.1441, 0.1043, 0.9824], ["O", 0.9658, 0.3257, 0.8048], ["O", 0.0913, 0.4353, 0.577], ["N", 0.578, 0.2002, 0.6779], ["Al", 0.0656, 0.2767, 0.4663], ["O", 0.3826, 0.6979, 0.5565], ["Al", 0.8652, 0.2075, 0.7998], ["Sr", 0.9972, 0.617, 0.5982], ["Sr", 0.572, 0.4299, 0.6733], ["N", 0.67, 0.6445, 0.4054], ["Sr", 0.0516, 0.0326, 0.5032], ["O", 0.2857, 0.3544, 0.732], ["Sr", 0.1061, 0.9846, 0.6856], ["Sr", 0.2523, 0.5384, 0.703], ["Sr", 0.0671, 0.2324, 0.857], ["O", 0.1889, 0.0983, 0.7549], ["Sr", 0.9848, 0.0594, 0.9348], ["O", 0.35, 0.9752, 0.9658], ["O", 0.7783, 0.6635, 0.7573], ["Sr", 0.0748, 0.2834, 0.7444], ["Sr", 0.7803, 0.3763, 0.8664], ["Sr", 0.3194, 0.7654, 0.9484], ["O", 0.2651, 0.2428, 0.8176], ["O", 0.0082, 0.6278, 0.6662], ["N", 0.5615, 0.0903, 0.6824], ["Sr", 0.8217, 0.7601, 0.8139], ["O", 0.7637, 0.894, 0.5481], ["Sr", 0.9164, 0.9554, 0.5899], ["O", 0.6861, 0.3083, 0.4247], ["O", 0.9295, 0.2024, 0.4729], ["Sr", 0.7466, 0.2291, 0.6087], ["O", 0.9064, 0.1634, 0.5703], ["N", 0.1713, 0.2369, 0.5022], ["Al", 0.2666, 0.1771, 0.4664], ["O", 0.4608, 0.7831, 0.4607], ["O", 0.8375, 0.8355, 0.8755], ["Al", 0.5457, 0.2028, 0.928], ["O", 0.4283, 0.4349, 0.5417], ["Sr", 0.2626, 0.7725, 0.7741], ["Sr", 0.3462, 0.1682, 0.5381], ["Sr", 0.1978, 0.4878, 0.4279], ["O", 0.0345, 0.7822, 0.7954], ["Sr", 0.7192, 0.7916, 0.9299], ["Al", 0.4435, 0.5967, 0.5252], ["Sr", 0.4602, 0.9891, 0.4488], ["Sr", 0.1307, 0.9027, 0.855], ["N", 0.6156, 0.0915, 0.968], ["N", 0.7106, 0.4017, 0.5593], ["Al", 0.6189, 0.9498, 0.6551], ["O", 0.0874, 0.485, 0.8764], ["O", 0.6347, 0.8255, 0.6815], ["Sr", 0.2225, 0.8739, 0.5929], ["Sr", 0.0512, 0.7907, 0.4206], ["Al", 0.7039, 0.4958, 0.6037], ["Sr", 0.2738, 0.1556, 0.9325], ["Sr", 0.5961, 0.721, 0.7349], ["Sr", 0.6493, 0.1141, 0.7664], ["O", 0.0486, 0.4299, 0.4707], ["Sr", 0.3547, 0.1674, 0.7174], ["O", 0.4588, 0.59, 0.7017], ["O", 0.7697, 0.4257, 0.6416], ["N", 0.4706, 0.0836, 0.9044], ["Sr", 0.9821, 0.7006, 0.7349], ["O", 0.2552, 0.0971, 0.5921], ["Sr", 0.6974, 0.0804, 0.5312], ["O", 0.2724, 0.5704, 0.8067], ["Sr", 0.2767, 0.5688, 0.8741], ["N", 0.7744, 0.6291, 0.5841], ["O", 0.39, 0.9065, 0.39], ["O", 0.5017, 0.9181, 0.6258], ["N", 0.6003, 0.6166, 0.5158], ["Sr", 0.5123, 0.464, 0.9471], ["Sr", 0.7733, 0.0931, 0.4372], ["O", 0.5171, 0.848, 0.9291], ["Al", 0.3911, 0.6542, 0.448], ["N", 0.184, 0.248, 0.4287], ["Sr", 0.3404, 0.5379, 0.5988], ["Sr", 0.8601, 0.4903, 0.4462], ["N", 0.6092, 0.3205, 0.9029], ["Sr", 0.4392, 0.1232, 0.6199], ["Sr", 0.8059, 0.4639, 0.7771], ["N", 0.2863, 0.533, 0.9476], ["Sr", 0.525, 0.4118, 0.4802], ["O", 0.9323, 0.0816, 0.8209], ["O", 0.8738, 0.1973, 0.8946], ["Sr", 0.1944, 0.4498, 0.5202], ["O", 0.4455, 0.5198, 0.4231], ["Sr", 0.8424, 0.1116, 0.6922], ["O", 0.4627, 0.8589, 0.7596], ["Sr", 0.4041, 0.7749, 0.6739], ["Sr", 0.6638, 0.7778, 0.4712], ["O", 0.5775, 0.0808, 0.4002], ["O", 0.8501, 0.5533, 0.5084], ["Sr", 0.934, 0.639, 0.8868], ["O", 0.4173, 0.2223, 0.4653], ["N", 0.5399, 0.462, 0.6111], ["O", 0.2685, 0.0213, 0.4784], ["O", 0.4325, 0.1205, 0.7747], ["Sr", 0.061, 0.5228, 0.8104], ["Sr", 0.4836, 0.2654, 0.4058], ["Al", 0.4502, 0.9655, 0.7924], ["N", 0.8508, 0.5226, 0.9359], ["O", 0.2467, 0.6698, 0.6383], ["O", 0.4477, 0.2642, 0.9612], ["O", 0.8507, 0.5645, 0.833], ["Sr", 0.3663, 0.3999, 0.7862], ["O", 0.0187, 0.5906, 0.4082], ["O", 0.005, 0.2687, 0.9567], ["Sr", 0.8472, 0.8009, 0.6645], ["Sr", 0.7976, 0.2935, 0.9482], ["Sr", 0.0886, 0.2294, 0.6062], ["O", 0.9249, 0.8718, 0.4612], ["O", 0.1361, 0.0694, 0.8924], ["O", 0.9249, 0.9222, 0.7121]]}, "structure_after_r2scan": {"lattice_angstrom": [[11.336, 0.0, 0.0], [0.0, 11.336, 0.0], [0.0, 0.0, 37.809]], "sites_fractional": [["Ga", 0.0437, 0.0487, 0.3572], ["Ga", 0.1661, 0.1993, 0.383], ["Ga", 0.9741, 0.493, 0.3714], ["Ga", 0.3031, 0.7659, 0.3789], ["Ga", 0.4912, 0.9897, 0.3676], ["Ga", 0.7535, 0.3002, 0.3808], ["Ga", 0.5379, 0.5505, 0.3858], ["Ga", 0.7204, 0.7174, 0.37], ["As", 0.127, 0.3774, 0.3414], ["As", 0.3611, 0.1337, 0.3393], ["As", 0.1322, 0.8637, 0.3393], ["As", 0.3902, 0.6247, 0.3396], ["As", 0.6147, 0.3891, 0.3403], ["As", 0.8575, 0.1322, 0.3402], ["As", 0.629, 0.8719, 0.335], ["As", 0.8726, 0.6304, 0.334], ["Ga", 0.9993, 0.2547, 0.3017], ["Ga", 0.2529, 0.0014, 0.3001], ["Ga", 0.003, 0.7531, 0.2988], ["Ga", 0.2529, 0.4994, 0.302], ["Ga", 0.4957, 0.2497, 0.3013], ["Ga", 0.7525, 0.0018, 0.2994], ["Ga", 0.5004, 0.7486, 0.2988], ["Ga", 0.7455, 0.4983, 0.2993], ["As", 0.125, 0.125, 0.2624], ["As", 0.375, 0.375, 0.2624], ["As", 0.125, 0.625, 0.2624], ["As", 0.375, 0.875, 0.2624], ["As", 0.625, 0.125, 0.2624], ["As", 0.875, 0.375, 0.2624], ["As", 0.625, 0.625, 0.2624], ["As", 0.875, 0.875, 0.2624], ["Ga", 0.0, 0.0, 0.2249], ["Ga", 0.25, 0.25, 0.2249], ["Ga", 0.0, 0.5, 0.2249], ["Ga", 0.25, 0.75, 0.2249], ["Ga", 0.5, 0.0, 0.2249], ["Ga", 0.75, 0.25, 0.2249], ["Ga", 0.5, 0.5, 0.2249], ["Ga", 0.75, 0.75, 0.2249], ["As", 0.125, 0.375, 0.1874], ["As", 0.375, 0.125, 0.1874], ["As", 0.125, 0.875, 0.1874], ["As", 0.375, 0.625, 0.1874], ["As", 0.625, 0.375, 0.1874], ["As", 0.875, 0.125, 0.1874], ["As", 0.625, 0.875, 0.1874], ["As", 0.875, 0.625, 0.1874], ["Ga", 0.0, 0.25, 0.1499], ["Ga", 0.25, 0.0, 0.1499], ["Ga", 0.0, 0.75, 0.1499], ["Ga", 0.25, 0.5, 0.1499], ["Ga", 0.5, 0.25, 0.1499], ["Ga", 0.75, 0.0, 0.1499], ["Ga", 0.5, 0.75, 0.1499], ["Ga", 0.75, 0.5, 0.1499], ["As", 0.125, 0.125, 0.1124], ["As", 0.375, 0.375, 0.1124], ["As", 0.125, 0.625, 0.1124], ["As", 0.375, 0.875, 0.1124], ["As", 0.625, 0.125, 0.1124], ["As", 0.875, 0.375, 0.1124], ["As", 0.625, 0.625, 0.1124], ["As", 0.875, 0.875, 0.1124], ["Ga", 0.9993, 0.9965, 0.0733], ["Ga", 0.2502, 0.254, 0.0764], ["Ga", 0.9959, 0.5055, 0.0728], ["Ga", 0.2438, 0.7529, 0.0753], ["Ga", 0.5011, 0.9966, 0.0774], ["Ga", 0.7512, 0.2506, 0.0729], ["Ga", 0.5094, 0.4874, 0.0728], ["Ga", 0.756, 0.7458, 0.0743], ["As", 0.1313, 0.3783, 0.0358], ["As", 0.377, 0.1236, 0.0432], ["As", 0.1151, 0.8619, 0.035], ["As", 0.3729, 0.6236, 0.0393], ["As", 0.6349, 0.3673, 0.0302], ["As", 0.8705, 0.12, 0.0352], ["As", 0.6263, 0.877, 0.0396], ["As", 0.8777, 0.6321, 0.0329], ["Ga", 0.0341, 0.2183, 0.0033], ["Ga", 0.2438, 0.007, 0.0091], ["Ga", 0.9546, 0.7863, 0.9856], ["Ga", 0.2655, 0.4983, 0.9979], ["Ga", 0.5188, 0.1991, 0.0016], ["Ga", 0.7328, 0.994, 0.9949], ["Ga", 0.5419, 0.7094, 0.0103], ["Ga", 0.7537, 0.5397, 0.986], ["Sr", 0.043, 0.4575, 0.9465], ["N", 0.3231, 0.5549, 0.4873], ["Al", 0.5258, 0.3305, 0.5701], ["Sr", 0.2586, 0.7784, 0.5055], ["Sr", 0.5958, 0.7513, 0.5755], ["N", 0.5165, 0.1659, 0.5691], ["N", 0.0081, 0.1836, 0.6763], ["Al", 0.7121, 0.527, 0.5429], ["O", 0.6405, 0.9713, 0.4779], ["Al", 0.1051, 0.7009, 0.6631], ["O", 0.253, 0.7508, 0.8908], ["Sr", 0.9212, 0.3983, 0.6785], ["O", 0.8901, 0.3722, 0.3914], ["Sr", 0.8982, 0.7461, 0.5157], ["N", 0.6887, 0.2068, 0.8141], ["Sr", 0.7503, 0.0111, 0.8634], ["N", 0.2855, 0.9297, 0.8194], ["O", 0.5541, 0.9528, 0.8242], ["Sr", 0.4235, 0.8719, 0.8744], ["N", 0.0353, 0.8192, 0.6359], ["Al", 0.2582, 0.075, 0.7983], ["O", 0.8419, 0.1287, 0.7548], ["Sr", 0.986, 0.9483, 0.7706], ["O", 0.7292, 0.9723, 0.64], ["Al", 0.479, 0.9767, 0.9491], ["Sr", 0.4889, 0.1629, 0.8469], ["N", 0.0759, 0.8316, 0.5421], ["N", 0.8377, 0.8954, 0.9698], ["N", 0.171, 0.7353, 0.7083], ["O", 0.9704, 0.4515, 0.7418], ["O", 0.2543, 0.687, 0.4202], ["N", 0.61, 0.6176, 0.9776], ["Sr", 0.9024, 0.3195, 0.5357], ["O", 0.1361, 0.1032, 0.9858], ["O", 0.9398, 0.2926, 0.8069], ["O", 0.0807, 0.4069, 0.5806], ["N", 0.5517, 0.1612, 0.687], ["Al", 0.053, 0.2551, 0.4686], ["O", 0.3638, 0.6728, 0.5581], ["Al", 0.8422, 0.1709, 0.8004], ["Sr", 0.9717, 0.586, 0.5982], ["Sr", 0.5513, 0.3928, 0.6772], ["N", 0.6622, 0.6351, 0.4072], ["Sr", 0.0399, 0.0051, 0.4999], ["O", 0.26, 0.3231, 0.7355], ["Sr", 0.089, 0.9493, 0.6852], ["Sr", 0.2341, 0.5046, 0.7034], ["Sr", 0.0428, 0.197, 0.8581], ["O", 0.1654, 0.0678, 0.7601], ["Sr", 0.9702, 0.0484, 0.9387], ["O", 0.3362, 0.9668, 0.9698], ["O", 0.7555, 0.6281, 0.758], ["Sr", 0.0501, 0.2495, 0.745], ["Sr", 0.7577, 0.3396, 0.8634], ["Sr", 0.2867, 0.7569, 0.9525], ["O", 0.2513, 0.208, 0.823], ["O", 0.986, 0.5944, 0.6668], ["N", 0.5403, 0.0494, 0.6908], ["Sr", 0.7944, 0.7277, 0.814], ["O", 0.7539, 0.8657, 0.5493], ["Sr", 0.9103, 0.9287, 0.5889], ["O", 0.6859, 0.2897, 0.4254], ["O", 0.9155, 0.1839, 0.476], ["Sr", 0.723, 0.1935, 0.6101], ["O", 0.8889, 0.1393, 0.5741], ["N", 0.1601, 0.212, 0.504], ["Al", 0.2563, 0.1579, 0.4674], ["O", 0.4445, 0.7623, 0.4624], ["O", 0.7904, 0.7973, 0.876], ["Al", 0.5284, 0.1879, 0.9282], ["O", 0.4135, 0.4135, 0.543], ["Sr", 0.2408, 0.7387, 0.7761], ["Sr", 0.3185, 0.1152, 0.5405], ["Sr", 0.1833, 0.4672, 0.4305], ["O", 0.01, 0.7443, 0.797], ["Sr", 0.6996, 0.7664, 0.9351], ["Al", 0.4285, 0.574, 0.5265], ["Sr", 0.451, 0.9713, 0.45], ["Sr", 0.1163, 0.8739, 0.8587], ["N", 0.6018, 0.0835, 0.9705], ["N", 0.6875, 0.3711, 0.5613], ["Al", 0.5938, 0.9208, 0.6577], ["O", 0.0589, 0.4766, 0.8805], ["O", 0.6136, 0.7934, 0.6825], ["Sr", 0.209, 0.839, 0.5945], ["Sr", 0.0391, 0.7721, 0.4173], ["Al", 0.6755, 0.4577, 0.6069], ["Sr", 0.2592, 0.1392, 0.9331], ["Sr", 0.5743, 0.6898, 0.7357], ["Sr", 0.6222, 0.0857, 0.7637], ["O", 0.0362, 0.4078, 0.474], ["Sr", 0.3288, 0.1355, 0.7213], ["O", 0.4396, 0.5549, 0.7043], ["O", 0.7445, 0.3854, 0.6445], ["N", 0.456, 0.0625, 0.9073], ["Sr", 0.9596, 0.6669, 0.7347], ["O", 0.2356, 0.0654, 0.5975], ["Sr", 0.6827, 0.0542, 0.5325], ["O", 0.2464, 0.541, 0.8109], ["Sr", 0.2516, 0.5495, 0.8775], ["N", 0.7436, 0.5961, 0.5904], ["O", 0.3826, 0.8962, 0.3915], ["O", 0.4727, 0.8932, 0.6296], ["N", 0.5867, 0.5958, 0.519], ["Sr", 0.5001, 0.4551, 0.9459], ["Sr", 0.7618, 0.0758, 0.4385], ["O", 0.4988, 0.8295, 0.9368], ["Al", 0.3791, 0.6322, 0.4483], ["N", 0.1674, 0.2276, 0.4309], ["Sr", 0.3177, 0.5035, 0.5994], ["Sr", 0.8485, 0.4639, 0.4493], ["N", 0.5897, 0.3052, 0.9026], ["Sr", 0.4221, 0.1016, 0.6229], ["Sr", 0.7861, 0.4295, 0.7762], ["N", 0.2728, 0.5211, 0.9507], ["Sr", 0.5065, 0.385, 0.4828], ["O", 0.9116, 0.0477, 0.8227], ["O", 0.8548, 0.1696, 0.8958], ["Sr", 0.184, 0.421, 0.5225], ["O", 0.4404, 0.5037, 0.4233], ["Sr", 0.8272, 0.0747, 0.6928], ["O", 0.4438, 0.819, 0.7652], ["Sr", 0.3847, 0.739, 0.6738], ["Sr", 0.6452, 0.7519, 0.4718], ["O", 0.5716, 0.0654, 0.4026], ["O", 0.8404, 0.5286, 0.5153], ["Sr", 0.8894, 0.6078, 0.8893], ["O", 0.4059, 0.2023, 0.4636], ["N", 0.5127, 0.4097, 0.6146], ["O", 0.262, 0.0014, 0.4807], ["O", 0.4103, 0.0845, 0.7781], ["Sr", 0.0334, 0.4976, 0.8135], ["Sr", 0.4828, 0.2528, 0.4056], ["Al", 0.4301, 0.9303, 0.7961], ["N", 0.8201, 0.4997, 0.9425], ["O", 0.228, 0.6334, 0.6401], ["O", 0.4344, 0.2552, 0.9619], ["O", 0.8223, 0.531, 0.8334], ["Sr", 0.337, 0.3699, 0.7899], ["O", 0.0051, 0.5714, 0.413], ["O", 0.9894, 0.2621, 0.9586], ["Sr", 0.8238, 0.7683, 0.6629], ["Sr", 0.78, 0.2773, 0.9478], ["Sr", 0.071, 0.2007, 0.6091], ["O", 0.9291, 0.8592, 0.4612], ["O", 0.1185, 0.0432, 0.8956], ["O", 0.9067, 0.8872, 0.7125]]}, "definitions": "The barrier for holes is the channel's valence edge less the insulator's, and that for electrons is the insulator's conduction edge less the channel's. By our own rule, the glass's valence edge passes over one filled level for every 20 anions, which in oxides usually puts it 0.2 to 0.7 eV under the highest, and with nitrogen can put it further. Its conduction edge passes over up to as many empty levels that are spread over fewer than ten atoms.", "notes_on_the_results": {"why_null": "Most of this design's stacks have no gap, so charge can cross their interfaces and pin the line-up. The mean barriers are left null, as are those of each stack with no gap."}, "run_times": ["r²SCAN and HSE06 on the channel's crystal in our DFT code (8 atoms): 46 s on 16 vCPUs (Intel Xeon).", "melt, quench and vibrations of the glass with PET-MAD, 6 runs (108 atoms): 1,659 to 2,059 s each on 4 vCPUs (AMD EPYC).", "r²SCAN relaxation of the glass in our DFT code, 5 runs (108 atoms): 147 to 1,600 s each on 16 vCPUs (AMD EPYC, Intel Xeon).", "levels of the glass in our DFT code, once with HSE06 and twice with dielectric-dependent PBE0, 5 runs (108 atoms): 513 to 756 s each on 16 vCPUs (Intel Xeon).", "r²SCAN relaxation of the glass in our DFT code, with no result: 1,129 s on 16 vCPUs (Intel Xeon).", "melt and quench of the insulator on the channel with PET-MAD, 10 runs (235 atoms): 746 to 1,341 s each on 16 vCPUs (AMD EPYC, Intel Xeon).", "r²SCAN relaxation of the stack in our DFT code, 10 runs (235 atoms): 489 to 1,813 s each on 16 vCPUs (AMD EPYC, Intel Xeon)."]}